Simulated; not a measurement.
{"formula": "Bi2O2Se", "space_group": "I4/mmm", "property": "core-level binding energy in X-ray photoemission", "of": {"line": "O 1s"}, "method": {"name": "HSE06 without the valence electrons' spin–orbit coupling, with a core electron taken out of one atom in a supercell of 45 atoms, and the valence electrons relaxed (ΔSCF)", "program": "dft", "known_error": "In our tests without moments, this calculation in HSE06 missed 25 measured lines of B to Ti by 0.45 eV on average, mostly on the low side."}, "notes": ["The hole leaves the supercell charged. The DFT code adds 0.20 eV for its periodic images, with the electrons' permittivity of 9.2 to 11.8 that it gives in r²SCAN.", "Counted from the valence band's top, an energy tells as much of that top as of the atom's charge, and a spectrum that is counted from the Fermi level would lie higher.", "The energies are the calculation's own, with no measured line to set their scale. In the supercell, the DFT code's search for a lower state of the electrons was off. Satellites, vibrations and surfaces are left out.", "The remaining notes are on the crystal's structure and ground state.", "Without spin–orbit coupling, the gap in r²SCAN of a compound of Pb, Bi or Po can be far wider than the real one, as it is in PbTe and Bi₂Te₃.", "With spin–orbit coupling a gap in r²SCAN is usually too narrow, so it needn't be nearer the real one than the gap without."], "values": {"binding_energy_from_the_valence_band_top_eV": 528.05, "counted_from": "the valence band's top"}, "structure": {"cell": {"a": 3.893, "c": 12.287}, "sites": [["Bi", "4e", 0, 0, 0.3524], ["O", "4d", 0, 0.5, 0.25], ["Se", "2a", 0, 0, 0]], "relaxed_in": "r²SCAN", "starting_structure": "a calculated one from the Materials Project"}, "ground_state": {"method": "r²SCAN", "program": "dft", "energy_above_hull_meV_per_atom": 0, "magnetic_order": "none"}, "notes_on_the_results": {"notes": ["The same calculation in plain r²SCAN gives 529.01 eV. Part of that difference is the core's own, and alike in all of the element's crystals."]}, "run_times": {"this_property": ["HSE06 single point (5 atoms, 72 k-points): 7 s on 16 vCPUs (AMD EPYC).", "r²SCAN DFPT permittivity and Born charges with their ground state (5 atoms, 400 k-points, further k-points of its own for the field's response): 13 s on 16 vCPUs (AMD EPYC).", "pydefect, image-charge correction: 2 s on 4 vCPUs (AMD EPYC).", "HSE06 ΔSCF core-level binding energy from a ground state and a spin-polarised core-hole run (45 atoms, 2×2×2 k-mesh): 18 min on 16 vCPUs (AMD EPYC).", "r²SCAN single point (5 atoms, 72 k-points): 6 s on 4 vCPUs (AMD EPYC).", "r²SCAN ΔSCF core-level binding energy from a ground state and a spin-polarised core-hole run (45 atoms, 2×2×2 k-mesh): 36 s on 16 vCPUs (AMD EPYC).", "Together these used 5.0 vCPU-hours."]}}